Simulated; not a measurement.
{"formula": "C10H12N2O4Zn", "space_group": "P2/c", "property": "band gap", "method": {"name": "HSE06, without phonons or spin–orbit coupling, but for the values that name the coupling", "program": "dft"}, "notes": ["Coordinates of k are in the reciprocal axes of the conventional cell."], "structure": {"cell": {"a": 5.545, "b": 7.085, "c": 13.309, "beta": 105.16}, "sites": [["N", "4g", 0.1934, 0.0754, 0.3421], ["H", "4g", 0.1329, 0.0832, 0.408], ["H", "4g", 0.1735, 0.3777, 0.3307], ["H", "4g", 0.1654, 0.394, 0.0783], ["H", "4g", 0.2583, 0.2571, 0.2291], ["H", "4g", 0.3818, 0.0514, 0.3649], ["H", "4g", 0.3541, 0.1696, 0.9788], ["Zn", "2e", 0, 0.8673, 0.25], ["C", "4g", 0.1359, 0.2522, 0.2813], ["C", "4g", 0.2804, 0.239, 0.6182], ["C", "4g", 0.313, 0.4391, 0.0443], ["C", "4g", 0.3958, 0.3744, 0.5581], ["C", "4g", 0.4164, 0.3147, 0.9868], ["O", "4g", 0.1692, 0.3128, 0.6815], ["O", "4g", 0.2932, 0.0654, 0.6034]], "relaxed_in": "r²SCAN+rVV10", "starting_structure": "a measured one from the Crystallography Open Database"}, "values": {"band_gap_eV": 4.66, "gap_type": "indirect, but nearly direct", "valence_top_at": "zone-boundary point k = (0.5, 0.5, 0)", "conduction_bottom_at": "Γ", "least_direct_gap_eV": 4.68, "least_direct_gap_at": "Γ", "band_gap_with_spin_orbit_eV": 4.66}, "ground_state": {"method": "r²SCAN+rVV10", "program": "dft", "energy_above_hull_meV_per_atom": 122, "band_gap_eV": 3.68, "magnetic_order": "none"}, "notes_on_the_results": {"notes": ["Spin–orbit coupling doesn't change the gap in r²SCAN on this structure, and so is taken not to change HSE06's."], "on_the_method": {"known_error": "In our tests on crystals other than halides to which it gave 4 to 6 eV, HSE06 missed 14 measured band gaps by 0.4 eV on average, nearly always too narrow, and 28 edges of absorption by as much, either way."}}, "run_times": {"this_property": ["HSE06 single point with band energies (58 atoms, 18 k-points, bands at 8 k-points): 67 s on 16 vCPUs (AMD EPYC).", "r²SCAN single point, 2 runs (58 atoms): 7 s (24 k-points) and 16 s (84 k-points) on 16 vCPUs (AMD EPYC).", "r²SCAN single point with band energies, 2 runs (58 atoms, 24 k-points): 13 s (bands at 36 k-points) and 16 s (bands at 61 k-points) on 16 vCPUs (AMD EPYC).", "r²SCAN+SOC single point with band energies (58 atoms, 24 k-points, with a search for the band edges over many further k-points): 35 s on 16 vCPUs (AMD EPYC).", "Together these used 41 vCPU-minutes.", "Of these, the runs added for a study of the band edges with spin–orbit coupling (methods run: r²SCAN, r²SCAN+SOC) used 23 vCPU-minutes.", "A calculation may also rest on runs that weren't added for it."]}}